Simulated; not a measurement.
{"formula": "Bi3O4Cl", "space_group": "C2/c", "property": "relaxed structure and ground state", "method": {"name": "SCAN", "program": "VASP 6.6.1", "in_general": "The crystal is relaxed with density functional theory in VASP, a plane-wave PAW code, using SCAN, a meta-GGA functional, with spin. DFT starts from a learned potential's guess (PET-MAD or PET-OMat) where that lies near the starting structure, and from the starting structure too where the guess goes far. A few collinear magnetic orders are tried wherever a moment survives, and the relaxation keeps the starting symmetry unless such an order lowers it. All this is at 0 K, for perfectly ordered crystals, without zero-point energy, spin–orbit coupling, a Hubbard U or long-range dispersion forces. VASP gives the energies, forces and stresses, and our own optimiser moves the atoms and the cell, with the stress corrected for the finite cutoff.", "caveats": ["Spin–orbit coupling, which is left out, may narrow this gap. In our tests on 266 insulators with bismuth, pooled over methods from PBE and r²SCAN to hybrids and G₀W₀, it took 0.45 eV off the gap in the median, and up to 1.7."]}, "structure": {"cell": {"a": 19.254, "b": 5.686, "c": 5.706, "beta": 106}, "sites": [["Bi", "4e", 0, 0.7077, 0.25], ["Bi", "8f", 0.1464, 0.2065, 0.4344], ["O", "8f", 0.0664, 0.4343, 0.4878], ["O", "8f", 0.092, 0.0392, 0.1038], ["Cl", "4c", 0.25, 0.25, 0]], "relaxed_in": "SCAN", "starting_structure": "a measured one from the Crystallography Open Database", "before_relaxation": {"space_group": "C2/c", "cell": {"a": 19.281, "b": 5.648, "c": 5.695, "beta": 105.65}, "sites": [["Bi", "4e", 0, 0.7075, 0.25], ["Bi", "8f", 0.1466, 0.2078, 0.4332], ["O", "8f", 0.0651, 0.4337, 0.4794], ["O", "8f", 0.0931, 0.0381, 0.1074], ["Cl", "4c", 0.25, 0.25, 0]]}}, "values": {"volume_Å3_per_atom": 18.77, "density_g_per_cm3": 8.03, "formation_energy_eV_per_atom": -1.204, "band_gap_eV": 2.72, "least_direct_gap_eV": 2.78, "magnetic_order": "none"}, "measured": ["Measured at an unlisted temperature: a = 19.281 Å, b = 5.648 Å, c = 5.695 Å and β = 105.65° (Zeitschrift für Kristallographie - New Crystal Structures 213, 695, 1998; COD 8101670). The relaxed volume is 0.6% larger. In the measured cell, the relaxed fractional coordinates put every atom within 0.05 Å of its measured place."], "notes_on_the_results": {"notes": ["Relaxed Bi₃O₄Cl: space group C2/c, 16 atoms in the primitive cell, 18.77 Å³ per atom, 8.03 g/cm³", "Neighbours: Bi1 has 8 O (4 at 2.22 to 2.36 and 4 at 2.70 to 2.86 Å). Bi2 has 3 O (1 at 2.10, 1 at 2.11 and 1 at 2.13 Å) and 4 Cl at 3.23 to 3.64 Å [distorted BiO₃ trigonal pyramid; 1 more O at 3.30 Å]. O1 has 3 Bi (1 at 2.10, 1 at 2.22 and 1 at 2.36 Å). O2 has 4 Bi (2 at 2.11 to 2.13 and 2 at 2.70 to 2.86 Å, the nearest two 121° apart). Cl has 8 Bi at 3.23 to 3.64 Å. The shortest Bi–Bi distance is 3.70 Å.", "Formation energy: −1.204 eV per atom, from rhombohedral Bi (space group R-3m), O₂ molecules and Cl₂ molecules.", "Magnetism: no moments survive from a start with parallel spins.", "Band gap (SCAN): 2.72 eV, indirect, from the zone-boundary point k = (0.5, 0.5, 0) to the zone-boundary point k = (1, 0, 0). The least direct gap is 2.78 eV, at the zone-boundary point k = (1, 0, 0). Spin–orbit coupling, which is left out, may narrow this gap. In our tests on 266 insulators with bismuth, pooled over methods from PBE and r²SCAN to hybrids and G₀W₀, it took 0.45 eV off the gap in the median, and up to 1.7. Here k is in the reciprocal axes of the conventional cell."]}, "run_times": {"this_calculation": ["VASP, SCAN single point (16 atoms, 20 k-points, spin-polarised, light settings): 10 min on 4 vCPUs (AMD EPYC).", "The learned potential PET-OMat, finite-difference Hessian to precondition DFT's relaxation, 2 runs (16 atoms): 9 s each on 4 vCPUs.", "VASP, SCAN relaxation, 2 runs (16 atoms): 8.7 min (20 k-points, 8 steps) and 13 min (64 k-points, 4 steps) on 16 vCPUs (AMD EPYC).", "VASP, SCAN single point with band energies (16 atoms, 32 k-points, bands at 121 k-points): 7.8 min on 16 vCPUs (AMD EPYC).", "Together these used 8.4 vCPU-hours."]}}